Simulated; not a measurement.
{"material": "amorphous SiO₂/largely crystalline HfO₂ with an oxide layer of 75% Lu and 25% Dy", "family": "dipole layers between amorphous silica and largely crystalline hafnia", "design": {"dopant": "Dy", "codopant": "Lu", "share": 75}, "added_cations_1e14_per_cm2": {"Dy": 1.81, "Lu": 5.44}, "method": "Learned potentials made this structure. NEP89 quenched the two films, and PET-MAD relaxed them, and then, with every mass set to 25 u, melted the middle of the stack at 5000 K, held it at 3200 K for 4.5 ps, cooled it to 1400 K in 9 ps and then to 100 K, and relaxed it. r²SCAN in our DFT code at 500 eV (PAW, Γ point, dipole correction) then relaxed it for up to 12 steps, towards 0.12 eV/Å. Atoms tagged 0 stayed where the potentials put them, and those tagged 2 moved as one body. The undoped stacks' and crystalline oxides' values were calculated beforehand in our DFT code, with the same PAW files. A threshold shift is the vacuum step of a blank, which is the same stack with a layer of HfO₂, less this stack's. The learned potential is poor for open 4f shells, so it melted Y in place of Dy, and only the DFT relaxation tells the two apart. There Dy is trivalent, with its 4f electrons held in the core, so their levels are left out of the gap.", "check_against_measurements": "This method missed its check: for six elements, differences between mean shifts were 0.32 V off, where 0.25 was allowed and predicting no change gives 0.44. That supports a large change's direction, and not its size. The other quantities are unchecked. Measured with Dy alone, in other stacks: about −0.25 V from a 1 nm cap, of which an unknown share reached the interface (Van Elshocht et al., Journal of Vacuum Science and Technology B 27, 209, 2009). No measured shift was compared for Lu.", "limits": "There is no silicon channel, gate metal or fixed charge, and the layer was put at the interface by hand. The potentials have no explicit long-range electrostatics. PET-MAD's energies favour large dipoles more than r²SCAN's do, so it probably exaggerates differences between layers. The slab's free faces can set its gap. The melt's height is fixed by an assumed volume for each oxide, which the added thickness mostly repeats.", "note": "This is one small glass. Its step scatters from glass to glass by 0.6 to 1.2 V, depending on the layer, so only the mean of many is a prediction. A state's shares are as our DFT code divides it among the atoms, and another division would give other shares.", "caution": "Some of these results are doubtful; see the notes after them.", "zero_of_the_shifts": "The blank only adds HfO₂ to HfO₂, which should shift nothing, yet its vacuum step lies 0.26 ± 0.05 V from that of the stack with no layer, for an unknown cause. So the zero of these shifts is unsure by about that much, and those from the blank were mostly more negative than the measured ones.", "threshold_shift_of_all_cells_V": {"mean": -0.384, "standard_error": 0.072, "cells": 127, "mean_from_the_stack_with_no_layer": -0.117}, "r2SCAN": {"vacuum_step_hafnia_less_silica_eV": -0.105, "slab_gap_eV": 3.824, "highest_filled_state_shares": {"Si": 0.0, "O": 0.87, "Hf": 0.01, "Lu": 0.12, "Dy": 0.0}, "lowest_empty_state_shares": {"Si": 0.15, "O": 0.63, "Hf": 0.01, "Lu": 0.2, "Dy": 0.0}, "threshold_shift_V": -1.291, "largest_force_left_eV_per_angstrom": 0.063, "dopants": {"Dy": {"effective_coordination_number": 6.05, "oxygen_bond_angstrom": 2.304, "share_of_its_oxygens_on_Si": 0.31, "share_of_its_oxygens_on_Hf": 0.77}, "Lu": {"effective_coordination_number": 4.79, "oxygen_bond_angstrom": 2.156, "share_of_its_oxygens_on_Si": 0.5, "share_of_its_oxygens_on_Hf": 0.5}}, "Si_O_Si_bridges": 41, "oxygens_on_one_Si": 14, "O_O_bonds": 0}, "structure_from_the_learned_potentials": {"cell_angstrom": [10.5, 10.5, 29.0], "elements": "Si O O Si O O O O O O O O O O Si O O O O Si O Si O Si O O O Si O O Si O Si Si O O O O O Si O O Si Si Si Si Si O O O O O O Si Si O O O Si Si Si Si O O O O O O Si Si O O O O Hf O O Hf Hf O O Hf O O O O O Hf Hf O O Hf Hf O O Hf O O O O O Hf O O O Hf Hf Hf O O Hf O O O Hf O O O O O O O O Hf O Hf Hf Hf Hf O O O O O O O O Hf Hf Hf Hf O O O Lu Lu O Dy Lu O Dy O O O O O Lu O Lu O Lu O O O", "tags": "10011111001101001000000010101101100110010001010000011001001111001111100122122122222111111222112121112121222112121222112211221121211122121222111111111111111111111111", "positions_angstrom": [[5.478, 5.039, 9.855], [6.033, 1.217, 6.271], [3.886, 8.082, 8.587], [4.298, 7.05, 14.184], [8.965, 0.154, 12.887], [0.874, 6.1, 11.72], [9.902, 0.59, 10.206], [5.912, 6.407, 10.512], [4.447, 2.524, 7.997], [1.002, 2.716, 5.234], [6.117, 1.821, 13.975], [8.148, 2.12, 11.412], [8.086, 0.843, 7.956], [1.448, 7.789, 9.715], [3.244, 1.565, 8.527], [6.092, 9.52, 7.803], [3.012, 7.899, 14.742], [9.304, 9.105, 8.005], [6.905, 5.936, 5.999], [1.547, 9.244, 5.838], [5.449, 5.414, 8.25], [9.769, 4.477, 8.466], [0.288, 3.91, 7.366], [2.596, 6.413, 5.961], [7.831, 9.726, 10.083], [10.462, 9.365, 5.558], [7.037, 8.212, 12.072], [6.982, 0.121, 6.973], [3.682, 5.563, 14.028], [6.71, 4.01, 10.303], [2.14, 1.703, 5.849], [1.498, 3.751, 10.968], [5.247, 0.465, 13.886], [4.805, 9.402, 8.774], [7.857, 9.764, 5.905], [8.988, 3.331, 9.235], [5.238, 10.275, 12.433], [8.753, 5.523, 7.776], [1.642, 5.239, 5.363], [3.081, 3.287, 10.973], [5.622, 3.816, 6.098], [9.032, 7.354, 5.942], [8.516, 5.862, 6.212], [0.328, 2.744, 14.021], [4.952, 2.414, 6.447], [9.434, 1.177, 11.726], [9.152, 8.893, 6.37], [4.192, 6.049, 5.941], [2.104, 0.169, 5.297], [2.278, 7.878, 5.256], [9.487, 4.816, 5.351], [2.96, 1.941, 10.038], [0.089, 2.048, 12.518], [5.515, 5.344, 6.614], [2.284, 7.912, 8.338], [5.348, 9.05, 10.273], [2.138, 6.531, 7.516], [2.01, 1.713, 7.485], [8.854, 10.387, 9.086], [0.341, 6.785, 10.325], [0.388, 4.514, 11.833], [8.195, 3.526, 10.651], [3.814, 0.082, 8.365], [1.738, 9.137, 7.441], [0.12, 5.49, 9.398], [1.164, 10.248, 16.181], [4.036, 4.399, 10.222], [3.635, 2.985, 12.404], [5.521, 8.781, 11.915], [0.465, 4.179, 5.776], [3.65, 2.209, 5.499], [4.584, 7.742, 12.724], [7.155, 10.139, 23.7], [1.907, 3.128, 23.717], [7.189, 8.304, 19.65], [1.908, 10.133, 23.705], [4.351, 6.625, 23.766], [1.697, 8.495, 19.655], [5.78, 3.128, 22.226], [9.595, 3.132, 23.763], [7.155, 3.136, 23.693], [0.535, 10.134, 22.233], [9.596, 6.635, 23.757], [0.48, 1.406, 18.054], [6.102, 8.707, 17.888], [5.965, 10.096, 20.102], [1.61, 2.364, 14.869], [6.844, 5.397, 16.035], [1.642, 4.815, 19.586], [1.907, 6.635, 23.716], [4.351, 3.123, 23.761], [0.537, 3.134, 22.242], [6.868, 8.605, 16.073], [5.848, 4.691, 17.628], [9.92, 4.883, 21.948], [4.698, 3.092, 18.132], [1.944, 8.381, 21.754], [0.577, 10.172, 20.099], [3.354, 4.211, 19.005], [6.456, 4.369, 14.525], [7.192, 8.382, 21.748], [2.101, 8.497, 16.498], [9.918, 8.384, 21.942], [3.084, 10.095, 19.865], [1.946, 4.886, 21.76], [8.45, 8.383, 23.33], [3.199, 1.376, 23.339], [7.319, 1.366, 19.407], [0.896, 3.062, 20.155], [7.193, 4.891, 21.744], [1.765, 1.259, 19.634], [4.35, 10.126, 23.764], [0.956, 6.666, 20.115], [9.596, 10.133, 23.756], [8.446, 1.383, 23.327], [7.19, 1.384, 21.742], [8.441, 10.049, 19.129], [1.046, 6.79, 16.091], [9.919, 1.386, 21.944], [4.664, 1.376, 21.942], [8.497, 2.992, 19.352], [9.447, 7.528, 10.646], [4.669, 4.879, 21.951], [3.199, 8.375, 23.339], [8.448, 6.921, 18.992], [4.531, 10.108, 18.478], [8.447, 4.883, 23.331], [9.801, 10.301, 17.603], [5.781, 10.129, 22.231], [0.459, 4.808, 18.022], [5.907, 3.03, 19.952], [10.462, 7.778, 13.67], [1.943, 1.388, 21.754], [4.667, 8.377, 21.948], [9.542, 2.651, 14.978], [7.157, 6.634, 23.71], [4.044, 2.856, 16.201], [0.538, 6.634, 22.239], [5.786, 6.629, 22.236], [3.202, 4.876, 23.344], [2.755, 1.17, 16.042], [8.078, 7.048, 15.962], [3.75, 9.921, 16.627], [8.397, 1.398, 17.223], [4.568, 3.482, 14.186], [9.81, 6.534, 17.347], [5.783, 1.226, 18.059], [7.975, 1.138, 15.014], [9.083, 8.594, 12.533], [3.207, 1.475, 18.201], [7.279, 4.922, 19.444], [9.278, 4.444, 11.506], [3.035, 8.068, 18.255], [8.448, 4.767, 17.071], [0.376, 8.516, 17.999], [6.205, 9.984, 14.808], [7.405, 7.711, 9.928], [0.573, 4.329, 13.469], [9.675, 3.107, 17.558], [5.57, 7.115, 15.24], [1.411, 6.439, 14.086], [8.616, 9.663, 16.036], [3.77, 0.792, 14.378], [6.046, 6.721, 20.142]]}, "structure_after_r2SCAN": {"cell_angstrom": [10.5, 10.5, 29.0], "elements": "Si O O Si O O O O O O O O O O Si O O O O Si O Si O Si O O O Si O O Si O Si Si O O O O O Si O O Si Si Si Si Si O O O O O O Si Si O O O Si Si Si Si O O O O O O Si Si O O O O Hf O O Hf Hf O O Hf O O O O O Hf Hf O O Hf Hf O O Hf O O O O O Hf O O O Hf Hf Hf O O Hf O O O Hf O O O O O O O O Hf O Hf Hf Hf Hf O O O O O O O O Hf Hf Hf Hf O O O Lu Lu O Dy Lu O Dy O O O O O Lu O Lu O Lu O O O", "tags": "10011111001101001000000010101101100110010001010000011001001111001111100122122122222111111222112121112121222112121222112211221121211122121222111111111111111111111111", "positions_angstrom": [[5.394, 5.029, 9.85], [6.033, 1.217, 6.271], [3.886, 8.082, 8.587], [4.108, 7.118, 14.15], [8.838, 0.202, 12.885], [0.815, 6.092, 11.711], [9.839, 0.569, 10.218], [5.785, 6.383, 10.56], [4.447, 2.524, 7.997], [1.002, 2.716, 5.234], [5.947, 1.876, 13.935], [8.044, 2.116, 11.342], [8.086, 0.843, 7.956], [1.421, 7.794, 9.706], [3.244, 1.565, 8.527], [6.092, 9.52, 7.803], [2.805, 7.934, 14.701], [9.304, 9.105, 8.005], [6.905, 5.936, 5.999], [1.547, 9.244, 5.838], [5.449, 5.414, 8.25], [9.769, 4.477, 8.466], [0.288, 3.91, 7.366], [2.596, 6.413, 5.961], [7.789, 9.678, 10.055], [10.462, 9.365, 5.558], [6.932, 8.224, 12.098], [6.982, 0.121, 6.973], [3.521, 5.621, 13.972], [6.649, 4.015, 10.235], [2.14, 1.703, 5.849], [1.397, 3.743, 10.928], [5.081, 0.52, 13.817], [4.805, 9.402, 8.774], [7.857, 9.764, 5.905], [8.965, 3.327, 9.206], [5.143, 10.346, 12.35], [8.753, 5.523, 7.776], [1.642, 5.239, 5.363], [2.984, 3.298, 10.936], [5.622, 3.816, 6.098], [9.032, 7.354, 5.942], [8.516, 5.862, 6.212], [0.152, 2.773, 13.99], [4.952, 2.414, 6.447], [9.327, 1.188, 11.704], [9.152, 8.893, 6.37], [4.192, 6.049, 5.941], [2.104, 0.169, 5.297], [2.278, 7.878, 5.256], [9.487, 4.816, 5.351], [2.907, 1.938, 10.023], [-0.038, 2.086, 12.477], [5.515, 5.344, 6.614], [2.284, 7.912, 8.338], [5.32, 9.047, 10.27], [2.138, 6.531, 7.516], [2.01, 1.713, 7.485], [8.823, 10.358, 9.084], [0.303, 6.804, 10.327], [0.298, 4.516, 11.798], [8.126, 3.526, 10.597], [3.814, 0.082, 8.365], [1.738, 9.137, 7.441], [0.1, 5.512, 9.386], [0.955, 10.309, 16.134], [3.939, 4.392, 10.155], [3.527, 3.026, 12.37], [5.429, 8.828, 11.919], [0.465, 4.179, 5.776], [3.65, 2.209, 5.499], [4.447, 7.832, 12.716], [6.819, 10.187, 23.631], [1.571, 3.176, 23.648], [6.883, 8.344, 19.596], [1.571, 10.181, 23.636], [4.014, 6.673, 23.697], [1.396, 8.545, 19.59], [5.444, 3.176, 22.157], [9.258, 3.18, 23.694], [6.818, 3.184, 23.624], [0.198, 10.182, 22.164], [9.26, 6.683, 23.688], [0.191, 1.455, 18.005], [5.842, 8.757, 17.82], [5.643, 10.138, 20.042], [1.433, 2.385, 14.818], [6.585, 5.481, 16.036], [1.343, 4.853, 19.536], [1.571, 6.683, 23.647], [4.015, 3.171, 23.692], [0.2, 3.182, 22.173], [6.657, 8.669, 16.033], [5.54, 4.757, 17.592], [9.584, 4.931, 21.879], [4.418, 3.138, 18.079], [1.607, 8.429, 21.685], [0.27, 10.232, 20.016], [3.035, 4.207, 18.95], [6.298, 4.442, 14.521], [6.855, 8.43, 21.68], [1.854, 8.551, 16.44], [9.582, 8.432, 21.873], [2.777, 10.153, 19.807], [1.61, 4.934, 21.692], [8.113, 8.431, 23.262], [2.863, 1.424, 23.27], [6.991, 1.41, 19.386], [0.564, 3.11, 20.079], [6.857, 4.939, 21.675], [1.478, 1.315, 19.567], [4.014, 10.174, 23.695], [0.637, 6.714, 20.03], [9.26, 10.181, 23.687], [8.11, 1.431, 23.258], [6.854, 1.432, 21.673], [8.129, 10.112, 19.087], [0.821, 6.82, 16.073], [9.583, 1.434, 21.874], [4.327, 1.424, 21.873], [8.168, 3.028, 19.336], [9.402, 7.533, 10.656], [4.332, 4.927, 21.882], [2.863, 8.423, 23.27], [8.164, 6.978, 18.978], [4.237, 10.143, 18.425], [8.11, 4.931, 23.262], [9.521, 10.359, 17.601], [5.445, 10.177, 22.162], [0.195, 4.845, 17.953], [5.58, 3.078, 19.895], [10.402, 7.835, 13.627], [1.607, 1.436, 21.685], [4.331, 8.425, 21.879], [9.349, 2.702, 14.913], [6.82, 6.682, 23.641], [3.842, 2.88, 16.132], [0.201, 6.682, 22.17], [5.45, 6.677, 22.167], [2.866, 4.924, 23.275], [2.571, 1.186, 15.967], [7.861, 7.106, 15.938], [3.536, 9.935, 16.544], [8.123, 1.456, 17.154], [4.422, 3.534, 14.167], [9.566, 6.585, 17.34], [5.497, 1.267, 18.008], [7.791, 1.184, 14.977], [8.993, 8.642, 12.551], [2.934, 1.501, 18.122], [6.969, 4.98, 19.388], [9.185, 4.466, 11.454], [2.758, 8.132, 18.21], [8.143, 4.835, 17.121], [0.098, 8.578, 17.928], [6.023, 10.019, 14.728], [7.32, 7.658, 9.988], [0.421, 4.343, 13.434], [9.377, 3.159, 17.58], [5.357, 7.178, 15.218], [1.261, 6.417, 14.1], [8.398, 9.72, 15.987], [3.593, 0.808, 14.288], [5.718, 6.776, 20.065]]}, "notes_on_the_results": {"known_limit": "Where our DFT code holds a lanthanide's 4f shell in the core, it uses pslibrary's PAW files with an added f projector. That projector was set by agreement with VASP, so a repeat in VASP isn't wholly independent. "}, "run_times": ["melt and quench of 2 cells with the learned potential PET-MAD, 64 runs (164 atoms): 2,667 to 5,602 s each on 4 vCPUs (AMD EPYC, Intel Xeon).", "r²SCAN relaxation in our DFT code, 127 runs (164 atoms): 112 to 2,844 s each on 16 vCPUs (AMD EPYC, Intel Xeon).", "HSE06 single point in our DFT code, 4 runs (164 atoms): 563 to 2,771 s each on 16 vCPUs (AMD EPYC, Intel Xeon)."]}